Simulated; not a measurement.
{"material": "amorphous SiO₂/largely crystalline HfO₂ with an oxide layer of 75% Nb and 25% Th", "family": "dipole layers between amorphous silica and largely crystalline hafnia", "design": {"dopant": "Nb", "codopant": "Th", "share": 25}, "added_cations_1e14_per_cm2": {"Nb": 5.44, "Th": 1.81}, "method": "Learned potentials made this structure. NEP89 quenched the two films, and PET-MAD relaxed them, and then, with every mass set to 25 u, melted the middle of the stack at 5000 K, held it at 3200 K for 4.5 ps, cooled it to 1400 K in 9 ps and then to 100 K, and relaxed it. r²SCAN at 500 eV (PAW, Γ point, dipole correction) then relaxed it for up to 12 steps, towards 0.12 eV/Å. Atoms tagged 0 stayed where the potentials put them, and those tagged 2 moved as one body. The undoped stacks' and crystalline oxides' values were calculated beforehand in the DFT code, with the same PAW files. A threshold shift is the vacuum step of a blank, which is the same stack with a layer of HfO₂, less this stack's.", "check_against_measurements": "This method missed its check: for six elements, differences between mean shifts were 0.32 V off, where 0.25 was allowed and predicting no change gives 0.44. That supports a large change's direction, and not its size. The other quantities are unchecked. No measured shift was compared for Nb. No measured shift was compared for Th.", "limits": "There is no silicon channel, gate metal or fixed charge, and the layer was put at the interface by hand. The potentials have no explicit long-range electrostatics. PET-MAD's energies favour large dipoles more than r²SCAN's do, so it probably exaggerates differences between layers. The slab's free faces can set its gap. The melt's height is fixed by an assumed volume for each oxide, which the added thickness mostly repeats.", "note": "This is one small glass. Its step scatters from glass to glass by 0.6 to 1.2 V, depending on the layer, so only the mean of many is a prediction. A state's shares are as the DFT code divides it among the atoms, and another division would give other shares.", "zero_of_the_shifts": "The blank only adds HfO₂ to HfO₂, which should shift nothing, yet its vacuum step lies 0.26 ± 0.05 V from that of the stack with no layer, for an unknown cause. So the zero of these shifts is unsure by about that much, and those from the blank were mostly more negative than the measured ones. This layer's mean shift is negative from the blank and positive from the stack with no layer, so the calculation doesn't show which way it moves a threshold.", "threshold_shift_of_all_cells_V": {"mean": -0.131, "standard_error": 0.058, "cells": 126, "mean_from_the_stack_with_no_layer": 0.15}, "r2SCAN": {"vacuum_step_hafnia_less_silica_eV": -2.152, "slab_gap_eV": 2.426, "highest_filled_state_shares": {"Si": 0.04, "O": 0.93, "Hf": 0.0, "Nb": 0.0, "Th": 0.03}, "lowest_empty_state_shares": {"Si": 0.0, "O": 0.33, "Hf": 0.05, "Nb": 0.62, "Th": 0.0}, "threshold_shift_V": 0.373, "largest_force_left_eV_per_angstrom": 0.141, "dopants": {"Nb": {"effective_coordination_number": 4.67, "oxygen_bond_angstrom": 1.915, "share_of_its_oxygens_on_Si": 0.29, "share_of_its_oxygens_on_Hf": 0.42}, "Th": {"effective_coordination_number": 5.38, "oxygen_bond_angstrom": 2.284, "share_of_its_oxygens_on_Si": 0.46, "share_of_its_oxygens_on_Hf": 0.31}}, "Si_O_Si_bridges": 40, "oxygens_on_one_Si": 16, "O_O_bonds": 0}, "structure_from_the_learned_potentials": {"cell_angstrom": [10.5, 10.5, 30.0], "elements": "Si O O Si O O O O O O O O O O Si O O O O Si O Si O Si O O O Si O O Si O Si Si O O O O O Si O O Si Si Si Si Si O O O O O O Si Si O O O Si Si Si Si O O O O O O Si Si O O O O O Hf O O Hf Hf O O O Hf Hf O Hf O Hf O O Hf O O O O O O O O O O Hf Hf O Hf O Hf Hf Hf O O Hf O O O O O O O O Hf O O O O O O Hf O O Hf O Hf Hf O Hf O Hf Hf Hf O O O O Nb O Th O O O O O O Nb O O Th O O Nb O O Nb O O O Nb O Nb O", "tags": "011000001100101101111111010100100110011011101011111001101100001100000110122221121212221222111222221221211121111121112211121121211222111122212122111111111111111111111111111", "positions_angstrom": [[5.218, 5.362, 8.057], [10.164, 2.538, 14.029], [0.504, 2.019, 10.096], [4.324, 3.213, 6.168], [1.137, 1.319, 5.984], [6.629, 0.207, 6.187], [0.399, 10.289, 8.138], [4.559, 6.758, 7.498], [3.418, 8.053, 12.344], [9.163, 5.04, 13.575], [2.836, 3.386, 5.526], [2.194, 7.564, 6.714], [0.787, 8.154, 12.661], [7.838, 1.337, 8.304], [1.897, 2.397, 9.375], [8.211, 5.919, 9.813], [4.456, 1.588, 6.297], [8.869, 8.922, 9.456], [2.67, 1.432, 18.602], [9.846, 0.953, 14.145], [5.569, 5.523, 9.624], [3.834, 10.291, 9.281], [2.868, 1.073, 9.319], [7.159, 2.069, 15.193], [0.028, 6.51, 5.566], [10.203, 0.027, 12.849], [10.154, 7.907, 7.719], [1.445, 4.749, 10.988], [5.563, 3.87, 5.292], [4.366, 4.037, 7.591], [9.966, 3.765, 12.968], [4.326, 9.26, 6.346], [7.028, 4.199, 5.994], [9.325, 4.954, 9.178], [0.688, 9.175, 10.366], [3.38, 8.829, 8.71], [7.637, 2.713, 6.202], [4.428, 10.051, 10.77], [7.284, 2.191, 16.776], [1.472, 2.885, 6.263], [2.193, 6.104, 11.423], [6.905, 10.384, 12.18], [3.628, 9.634, 12.149], [0.607, 7.782, 6.396], [2.098, 7.155, 12.651], [0.201, 0.11, 6.517], [0.738, 9.609, 11.947], [6.82, 5.658, 11.978], [0.925, 4.157, 12.41], [5.81, 1.221, 14.903], [2.701, 1.244, 15.903], [1.792, 2.91, 7.854], [9.182, 0.542, 6.206], [6.766, 6.348, 10.429], [9.416, 2.329, 10.375], [9.522, 5.233, 7.615], [8.933, 3.395, 9.259], [2.439, 3.669, 10.263], [10.381, 8.952, 8.951], [7.81, 1.194, 6.702], [5.103, 0.162, 6.738], [3.623, 8.076, 7.285], [0.241, 5.164, 9.981], [8.728, 0.95, 10.672], [5.194, 0.178, 8.346], [0.514, 9.245, 5.682], [6.644, 5.122, 7.289], [0.252, 3.848, 5.79], [9.777, 5.136, 6.028], [3.471, 5.678, 17.494], [1.979, 6.55, 14.124], [8.309, 4.967, 5.306], [8.888, 7.147, 18.856], [5.531, 8.416, 22.883], [5.532, 5.698, 22.699], [2.034, 6.952, 24.28], [2.033, 5.698, 22.699], [5.553, 5.996, 14.408], [9.092, 5.907, 20.626], [5.529, 1.696, 24.272], [7.19, 9.755, 21.044], [3.779, 0.404, 24.637], [3.893, 9.664, 20.936], [7.28, 9.534, 23.169], [0.281, 4.289, 23.186], [2.028, 3.172, 22.89], [3.825, 8.459, 19.09], [7.277, 2.844, 24.706], [9.028, 1.697, 24.275], [9.03, 3.175, 22.893], [9.439, 4.739, 18.922], [3.784, 3.138, 19.379], [8.994, 2.12, 19.004], [7.28, 8.098, 24.702], [2.024, 0.448, 22.685], [9.035, 5.703, 22.705], [9.027, 0.45, 22.686], [2.033, 8.419, 22.882], [0.537, 2.802, 17.414], [0.278, 2.843, 24.708], [5.529, 0.446, 22.685], [4.493, 6.762, 16.812], [3.78, 4.286, 23.179], [1.998, 0.387, 20.42], [7.164, 1.728, 20.516], [5.804, 5.624, 20.682], [3.782, 8.1, 24.701], [1.901, 5.652, 20.571], [7.084, 2.873, 18.709], [0.854, 6.575, 15.775], [5.39, 7.19, 19.526], [9.873, 5.386, 16.301], [5.532, 6.95, 24.281], [7.533, 4.553, 21.057], [1.988, 8.931, 19.68], [3.747, 1.723, 20.871], [7.277, 0.402, 24.641], [3.784, 5.655, 24.654], [5.334, 1.763, 18.692], [9.125, 3.188, 11.741], [0.411, 1.848, 20.538], [3.782, 9.535, 23.165], [2.969, 6.471, 18.919], [3.769, 4.779, 21.025], [7.282, 5.655, 24.659], [7.425, 7.054, 20.897], [9.032, 8.421, 22.891], [0.139, 9.861, 21.013], [8.981, 0.628, 20.52], [5.531, 3.171, 22.887], [0.289, 5.656, 24.662], [2.027, 1.696, 24.273], [5.637, 3.973, 19.633], [5.477, 0.588, 20.559], [7.167, 8.403, 19.406], [0.208, 4.511, 21.076], [0.282, 9.537, 23.167], [0.276, 0.402, 24.642], [9.034, 6.954, 24.287], [0.089, 8.608, 18.972], [7.28, 4.289, 23.184], [0.614, 0.035, 18.369], [3.778, 2.844, 24.702], [0.286, 8.1, 24.701], [6.894, 8.272, 14.024], [5.982, 7.399, 15.725], [2.1, 5.52, 16.696], [4.559, 0.51, 16.876], [7.21, 4.731, 17.721], [4.51, 10.101, 13.391], [0.41, 7.953, 17.097], [8.187, 0.916, 14.474], [4.048, 4.207, 17.652], [7.077, 7.607, 17.335], [0.078, 3.246, 19.232], [0.058, 0.471, 15.517], [5.518, 9.226, 15.778], [7.211, 10.147, 9.871], [5.586, 9.719, 18.92], [8.784, 9.686, 19.089], [7.186, 5.263, 13.76], [7.085, 3.452, 14.335], [7.721, 6.308, 15.424], [1.194, 1.113, 16.956], [1.9, 4.032, 19.344], [0.39, 7.001, 20.381], [2.18, 10.36, 12.111], [6.36, 10.031, 13.821], [6.511, 7.91, 10.417], [8.412, 5.991, 17.286], [3.347, 9.332, 17.427]]}, "structure_after_r2SCAN": {"cell_angstrom": [10.5, 10.5, 30.0], "elements": "Si O O Si O O O O O O O O O O Si O O O O Si O Si O Si O O O Si O O Si O Si Si O O O O O Si O O Si Si Si Si Si O O O O O O Si Si O O O Si Si Si Si O O O O O O Si Si O O O O O Hf O O Hf Hf O O O Hf Hf O Hf O Hf O O Hf O O O O O O O O O O Hf Hf O Hf O Hf Hf Hf O O Hf O O O O O O O O Hf O O O O O O Hf O O Hf O Hf Hf O Hf O Hf Hf Hf O O O O Nb O Th O O O O O O Nb O O Th O O Nb O O Nb O O O Nb O Nb O", "tags": "011000001100101101111111010100100110011011101011111001101100001100000110122221121212221222111222221221211121111121112211121121211222111122212122111111111111111111111111111", "positions_angstrom": [[5.218, 5.362, 8.057], [10.412, 2.435, 13.912], [0.55, 1.988, 10.092], [4.324, 3.213, 6.168], [1.137, 1.319, 5.984], [6.629, 0.207, 6.187], [0.399, 10.289, 8.138], [4.559, 6.758, 7.498], [3.624, 7.949, 12.193], [9.417, 4.981, 13.544], [2.836, 3.386, 5.526], [2.194, 7.564, 6.714], [1.001, 8.037, 12.601], [7.838, 1.337, 8.304], [1.931, 2.356, 9.351], [8.258, 5.877, 9.835], [4.456, 1.588, 6.297], [8.914, 8.893, 9.537], [3.444, 1.086, 18.779], [10.073, 0.854, 13.991], [5.602, 5.497, 9.627], [3.868, 10.273, 9.288], [2.882, 1.027, 9.321], [7.453, 1.919, 15.116], [0.028, 6.51, 5.566], [10.364, -0.085, 12.71], [10.154, 7.907, 7.719], [1.553, 4.709, 10.889], [5.563, 3.87, 5.292], [4.366, 4.037, 7.591], [10.162, 3.696, 12.898], [4.326, 9.26, 6.346], [7.028, 4.199, 5.994], [9.364, 4.926, 9.172], [0.814, 9.101, 10.306], [3.38, 8.829, 8.71], [7.637, 2.713, 6.202], [4.543, 10.062, 10.759], [7.703, 1.973, 16.705], [1.472, 2.885, 6.263], [2.335, 6.054, 11.267], [7.091, 10.237, 12.203], [3.821, 9.534, 12.144], [0.607, 7.782, 6.396], [2.313, 7.055, 12.525], [0.201, 0.11, 6.517], [0.928, 9.486, 11.879], [6.911, 5.569, 12.001], [1.102, 4.11, 12.331], [6.079, 1.087, 14.874], [3.192, 0.757, 15.887], [1.792, 2.91, 7.854], [9.182, 0.542, 6.206], [6.809, 6.297, 10.451], [9.461, 2.3, 10.348], [9.522, 5.233, 7.615], [8.978, 3.367, 9.242], [2.538, 3.614, 10.196], [10.381, 8.952, 8.951], [7.81, 1.194, 6.702], [5.103, 0.162, 6.738], [3.623, 8.076, 7.285], [0.302, 5.117, 9.943], [8.75, 0.944, 10.684], [5.194, 0.178, 8.346], [0.514, 9.245, 5.682], [6.644, 5.122, 7.289], [0.252, 3.848, 5.79], [9.777, 5.136, 6.028], [4.241, 5.386, 17.553], [2.322, 6.411, 13.986], [8.309, 4.967, 5.306], [9.641, 6.801, 18.898], [6.35, 8.099, 22.947], [6.352, 5.38, 22.762], [2.854, 6.634, 24.344], [2.853, 5.381, 22.762], [5.985, 5.843, 14.653], [9.892, 5.564, 20.663], [6.348, 1.379, 24.336], [7.985, 9.443, 21.116], [4.599, 0.086, 24.7], [4.662, 9.351, 21.016], [8.1, 9.217, 23.233], [1.101, 3.972, 23.25], [2.848, 2.854, 22.954], [4.601, 8.127, 19.07], [8.097, 2.526, 24.77], [9.847, 1.379, 24.338], [9.85, 2.857, 22.957], [10.24, 4.382, 18.972], [4.567, 2.826, 19.489], [9.752, 1.771, 18.957], [8.1, 7.781, 24.766], [2.844, 0.131, 22.749], [9.854, 5.385, 22.769], [9.847, 0.132, 22.75], [2.852, 8.101, 22.946], [1.29, 2.531, 17.391], [1.098, 2.526, 24.772], [6.349, 0.128, 22.748], [5.288, 6.565, 17.071], [4.6, 3.969, 23.243], [2.86, 0.099, 20.526], [7.958, 1.402, 20.52], [6.614, 5.299, 20.75], [4.602, 7.783, 24.765], [2.678, 5.315, 20.632], [7.828, 2.546, 18.694], [1.551, 6.217, 15.783], [6.146, 6.891, 19.672], [10.512, 5.076, 16.238], [6.351, 6.633, 24.345], [8.348, 4.225, 21.131], [2.77, 8.728, 19.608], [4.591, 1.453, 21.02], [8.097, 0.084, 24.705], [4.604, 5.338, 24.717], [6.075, 1.45, 18.781], [9.232, 3.177, 11.718], [1.166, 1.501, 20.536], [4.601, 9.217, 23.229], [3.675, 6.149, 18.962], [4.571, 4.467, 21.079], [8.101, 5.338, 24.723], [8.232, 6.722, 20.956], [9.851, 8.104, 22.955], [0.956, 9.555, 21.044], [9.78, 0.326, 20.566], [6.351, 2.853, 22.951], [1.108, 5.338, 24.726], [2.847, 1.379, 24.337], [6.45, 3.657, 19.679], [6.276, 0.265, 20.624], [7.935, 8.092, 19.488], [1.009, 4.182, 21.145], [1.102, 9.219, 23.231], [1.096, 0.084, 24.706], [9.853, 6.636, 24.351], [0.869, 8.288, 18.988], [8.1, 3.971, 23.248], [1.27, -0.386, 18.02], [4.598, 2.527, 24.766], [1.105, 7.782, 24.765], [7.111, 8.014, 13.958], [6.645, 7.289, 15.852], [2.988, 5.282, 16.567], [5.133, 0.313, 16.978], [7.991, 4.47, 17.779], [4.722, 9.856, 13.44], [1.099, 7.544, 17.127], [8.46, 0.788, 14.384], [4.808, 3.913, 17.741], [7.843, 7.425, 17.419], [0.869, 2.9, 19.212], [0.373, 0.324, 15.3], [6.416, 9.186, 15.935], [7.246, 10.125, 9.868], [6.336, 9.406, 18.994], [9.589, 9.352, 19.18], [7.469, 5.158, 13.734], [7.384, 3.33, 14.316], [8.25, 6.155, 15.45], [1.577, 0.797, 16.691], [2.68, 3.701, 19.397], [1.194, 6.68, 20.404], [2.363, 10.243, 12.132], [6.584, 9.816, 13.823], [6.553, 7.862, 10.442], [9.109, 5.762, 17.258], [4.165, 8.971, 17.395]]}, "run_times": ["melt and quench of 2 cells with the learned potential PET-MAD, 64 runs (171 atoms): 2,318 to 5,538 s each on 4 vCPUs (AMD EPYC, Intel Xeon).", "r²SCAN relaxation, 128 runs (171 atoms): 137 to 704 s each on 16 vCPUs (AMD EPYC, Intel Xeon).", "HSE06 single point, 4 runs (171 atoms): 494 to 1,164 s each on 16 vCPUs (AMD EPYC, Intel Xeon)."]}